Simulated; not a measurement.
{"material": "amorphous Ta₆₉Si₃₁ oxide", "nominal_atomic_percent": {"O": 70.1, "Si": 9.27, "Ta": 20.63}, "how_its_cells_were_made": "The learned potential PET-MAD-S 1.6 cooled 6 melts of about 97 atoms (starting temperature 4200 to 4500 K) at 92 to 99 K/ps, with its pressure corrected to DFT's, to 45% of their starting temperature, and then to 300 K in a few ps. VASP, in r²SCAN+rVV10 without spin, then relaxed each glass's atoms and volume at 0 K. Springs kept the hot anions from pairing. So fast a quench leaves more disorder than a real glass has, and the composition may really crystallise or unmix.", "cell": "Number 1 of 6. One cell's values scatter about the glass's.", "atoms_in_the_cell": {"O": 68, "Si": 9, "Ta": 20}, "structure": {"method": "A learned potential's quench, last relaxed in r²SCAN+rVV10 by our DFT code.", "cubic_cell_side_angstrom": 11.078, "positions_angstrom": {"O": [[5.84, 8.29, 7.14], [5.85, 1.35, 4.47], [1.59, 6.42, 5.01], [2.62, 8.64, 10.92], [8.52, 2.17, 4.37], [0.02, 10.02, 8.22], [9.83, 2.03, 2.16], [4.85, 0.59, 0.76], [8.92, 6.98, 3.19], [1.3, 3.02, 5.01], [7.24, 5.93, 7.85], [8.79, 8.17, 10.23], [3.74, 7.53, 8.57], [4.14, 10.85, 6.05], [0.07, 9.14, 10.98], [3.15, 8.45, 6.34], [0.86, 7.46, 9.1], [4.58, 7.13, 4.37], [9.4, 0.83, 8.81], [6.16, 7.22, 9.86], [8.77, 3.02, 0.07], [7.26, 10.27, 10.06], [5.25, 4.76, 1.78], [2.52, 0.52, 10.44], [10.8, 4.31, 1.12], [3.9, 6.32, 0.1], [1.92, 2.92, 0.13], [10.07, 1.92, 6.52], [5.32, 9.19, 0.37], [5.9, 11.01, 7.63], [2.47, 7.66, 2.65], [7.69, 8.84, 4.72], [4.22, 4.54, 4.23], [4.43, 10.62, 3.18], [6.69, 5.43, 4.36], [0.83, 1.91, 8.99], [8.02, 9.2, 1.72], [2.34, 10.24, 1.75], [5.56, 3.02, 7.08], [1.91, 5.12, 9.9], [2.35, 1.0, 3.9], [7.51, 1.44, 6.67], [3.33, 2.61, 8.94], [1.35, 0.76, 6.43], [3.54, 2.21, 6.08], [4.61, 5.08, 8.91], [4.05, 10.07, 9.12], [8.52, 4.31, 2.42], [7.31, 1.14, 2.25], [10.87, 8.72, 2.57], [2.19, 9.56, 4.29], [8.68, 6.49, 5.77], [10.44, 4.88, 4.42], [6.72, 4.43, 10.45], [4.93, 5.59, 6.46], [1.18, 6.68, 0.65], [7.1, 2.02, 9.38], [10.16, 8.87, 5.21], [6.84, 6.92, 1.15], [8.79, 4.11, 8.82], [10.9, 4.95, 7.13], [8.4, 9.83, 7.51], [4.32, 2.52, 2.55], [2.61, 4.57, 2.17], [8.47, 4.02, 6.07], [2.43, 4.58, 6.84], [9.26, 10.87, 3.45], [9.59, 7.32, 7.87]], "Si": [[2.8, 10.65, 3.29], [8.63, 2.38, 5.95], [9.47, 3.43, 1.44], [2.15, 1.68, 5.36], [2.18, 1.99, 9.92], [4.08, 4.11, 2.68], [5.19, 5.69, 4.85], [7.82, 3.36, 9.91], [8.73, 1.25, 3.06]], "Ta": [[8.61, 5.39, 4.02], [10.47, 8.59, 9.32], [2.55, 6.94, 9.9], [4.37, 9.49, 7.34], [5.42, 1.29, 6.24], [7.59, 0.29, 8.61], [1.23, 8.49, 1.42], [2.8, 7.76, 4.54], [7.18, 8.6, 0.11], [5.42, 1.02, 2.5], [8.76, 8.45, 6.26], [3.93, 3.83, 7.63], [9.07, 8.98, 3.32], [0.87, 4.76, 5.61], [5.56, 6.62, 8.11], [5.72, 5.78, 0.25], [3.79, 10.25, 10.99], [9.04, 5.4, 7.44], [11.02, 0.83, 7.78], [1.48, 4.69, 0.65]]}}, "density": {"method": "The volume that VASP's r²SCAN+rVV10 gave after the learned potential's quench.", "known_error": "It was 4% from the measured density (root mean square) in 45 oxide glasses and dense films.", "g_per_cm3": 6.06}, "thermal_conductivity": {"method": "Calculated by the harmonic theory of Allen and Feldman, in r²SCAN+rVV10 without spin, by our plane-wave PAW DFT code. That relaxed the cell's atoms again at its volume, to 0.003 eV/Å, and found its force constants by perturbation theory, at 500 eV and Γ. They were interpolated to 4×4×4 wavevectors, with the long-ranged forces of the Born charges. A mode's diffusivity sums its couplings to the others by the heat flux, and we gave that sum's delta function a Gaussian's standard deviation of 1.2 meV, which is four spacings of the lower half of the modes. The modes have Bose–Einstein statistics, and the structure is frozen at every temperature. Anharmonicity, the long free paths of sound waves, any electrons' heat and a film's interfaces are left out.", "known_error": "It usually reads low, and it failed its check on films. For about 55 bulk oxide glasses at room temperature, it gave a median 0.8 of the measured value, and 0.65 to 1.1 for eight in ten. About a quarter of those were measured as diffusivities, which we multiplied by our own heat capacities. For 19 oxide and nitride films the median was 0.8 too, but that range was 0.5 to 1.6, and it predicted the changes between one laboratory's films no better than assuming none. In–Zn and In–Ga–Zn oxides read 0.45 to 0.75, and no oxide of Hf or Zr could be checked. Other temperatures are nearly unchecked, and the cold values can be much lower still, as Si₃N₄'s was at 100 K.", "at_300_k_w_per_m_k": 0.686, "along_x_y_and_z_at_300_k_w_per_m_k": [0.682, 0.672, 0.706], "by_temperature_w_per_m_k": {"100 K": 0.366, "150 K": 0.489, "200 K": 0.575, "250 K": 0.638, "300 K": 0.686, "400 K": 0.753, "500 K": 0.793, "600 K": 0.82}}, "dielectric_response": {"method": "Perturbation theory in r²SCAN+rVV10 by our DFT code, on a shifted 2×2×2 mesh, with the ions' part from the harmonic modes at Γ. One soft mode can dominate that part in a cell.", "known_error": "These weren't themselves checked against measurements. In 356 oxide cells both constants were a median 2% above those of a method in VASP, whose static constant erred by about 25% against measured oxides. That one was 1.6 to 1.8 times too high for five of nine films with much La or Zr, and only 0.4 to 0.6 of the four highest measured constants, those of Nb₂O₅, SrTa₂O₆, LaLuO₃ and a bismuth borate.", "electronic_dielectric_constant": 3.68, "static_dielectric_constant": 14.9, "mean_born_charges_e": {"O": -2.33, "Si": 4.04, "Ta": 6.09}}, "run_times": ["r²SCAN+rVV10 relaxation, perturbation theory with a field and Allen–Feldman sums in our DFT code (97 atoms): 475 s on 16 vCPUs (AMD EPYC)."]}